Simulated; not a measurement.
{"material": "HfO2 with Y on 6.25% of the cation sites and compensating vacancies on 1.56% of the O sites, as a (111) film at +2% biaxial strain", "wanted": "its permittivity, stiffness and piezoelectric constants", "series": ["Fluorite oxides with 2 Y on cation sites and 1 anion vacancy, in a cell of 32 formula units, as a (111) film at +2% strain: the host changes", "HfO2 with 2 X on cation sites and 1 anion vacancy, in a cell of 32 formula units, as a (111) film at +2% strain: the element X changes", "HfO2 with 2 Y on cation sites and 1 anion vacancy, in a cell of 32 formula units, as a (111) film: the strain changes", "HfO2 with 2n Y on cation sites and n anion vacancies, in a cell of 32 formula units, as a (111) film at +2% strain: the number n changes"], "method": "Plane-wave PAW DFT in our DFT code, at 0 K, in a neutral periodic cell of 32 formula units, Hf30Y2O63, with a smooth cutoff centred at 570 eV (510 in HSE06). Structures were searched with the learned potential PET-MAD, and relaxed on the forces of r²SCAN+rVV10. The cations are in one fixed quasi-random arrangement. Vacancies and guest anions are on the lowest sites that a search of each stress-free phase found. The search for the tetragonal phase leans against forms in which Hf and Zr lose their eighth bond, so such a form can lie lower. The film is a bulk cell with no surfaces, whose plane is held at this strain from the same composition's stress-free polar phase (positive is tensile). It can stretch and shear out of that plane. The other phases are clamped to that plane, each in the lowest of the orientations that fit it best. One that wasn't found may last in an orientation that fits less well. Values in r²SCAN, PBEsol and LDA are each relaxed again in that functional, on its own lattice. Gaps are between the last filled and the first empty level on four k-points that include Γ, after a search for lower electronic states, and HSE06's are on the r²SCAN+rVV10 structures. Optical permittivities and Born charges are by perturbation theory, on k-points that our DFT code refines. The ions' harmonic response, the stiffness and the Berry phases are by finite differences on the k-point (¼, ¼, ¼).", "definitions": "Permittivities are relative and at fixed strain, stiffnesses are at fixed field, and piezoelectric constants are the proper ones. All are those of one domain, with no part from moving walls, hopping defects or a change of phase. Axes 1, 2 and 3 are x, y and z, which lie along or near each cell's a, b and c. In the polar phase a is the long axis, and c points along the polarisation as counted from the fluorite structure. The tetragonal phase has a cell like the fluorite's, and its fourfold axis is that of its largest shift, which is usually a. d33f is along the normal of the film, with the plane across it clamped. A mean is a third of the trace. Stiffnesses are the slopes of the stress in the strained state, and C13 is that of σ3. The effective polar frequency is that at which one vibration with all the Born charges' strength would give the ions' part of the permittivity. The shifts are means along axis 3, for a field or a strain along it, and linearity is tested only there. Coordinations are Hoppe's effective ones.", "known_errors": ["Mean errors of r²SCAN+rVV10 against measurements at room temperature, with marks that were set beforehand: monoclinic and polar fluorites' static permittivity, 17% on 4 values (mark 25%); bulk yttria-stabilised zirconia's static permittivity, 21% on 4 values (mark 20%) and 44% on 1 change with doping, which misses; doped tetragonal and cubic films' static permittivity, 41% on 6 values (mark 25%), which misses; yttria-stabilised zirconia's optical permittivity, 9% on 1 value (mark 10%).", "For HfO2 and its alloys alone, the sizes were off by these amounts: static permittivity −31 to +145% (8 values).", "For ZrO2 and its alloys alone, the sizes were off by these amounts: static permittivity −11 to +27% (6 values); optical permittivity +9% (1 value).", "Laboratories differ by up to about half on these permittivities. Stiffnesses, piezoelectric constants, strained films and uncompensated vacancies weren't checked against measurements.", "Against denser k-meshes, in one or two doped cells, the semilocal permittivities, stiffnesses and e33 moved by 0.2% at most, and the shears' e by under 2%, but the one k-point splits tetragonal HfO2's two equal principal values by up to 6%.", "In 16 polar cells VASP, along our DFT code's patterns of shifts, differed on average by 2.9% in the ions' part of ε33, 3.7% in e33 and 0.6% in C33.", "In 3 doped hafnias, the standard deviation between two or three quasi-random arrangements was 0 to 2% in the monoclinic phase's mean static permittivity, 1 to 5% in the polar one's, 18 to 39% in the tetragonal one's and 7 to 43% in e33.", "In 5 doped zirconias, the standard deviation between two or three quasi-random arrangements was 0 to 1% in the monoclinic phase's mean static permittivity, 1 to 10% in the polar one's, 2 to 7% in the tetragonal one's and 3 to 32% in e33."], "doubts": ["Some of these results are doubtful; see the notes after them."], "phases": {"polar orthorhombic (Pca2₁)": {"mean_static_permittivity": {"r²SCAN+rVV10": 24.0, "r²SCAN": 25.2, "PBEsol": 25.7, "LDA": 24.0}, "static_permittivity_normal_to_the_film": {"r²SCAN+rVV10": 22.3, "r²SCAN": 23.2, "PBEsol": 23.8, "LDA": 22.7}, "static_permittivity_11_22_33": {"r²SCAN+rVV10": [20.0, 25.2, 26.7], "r²SCAN": [20.5, 26.7, 28.5], "PBEsol": [21.4, 27.4, 28.3], "LDA": [20.4, 25.6, 26.0]}, "mean_optical_permittivity": {"r²SCAN+rVV10": 4.65, "r²SCAN": 4.62, "PBEsol": 5.05, "LDA": 5.07}, "e33_C_per_m2": {"r²SCAN+rVV10": -1.38, "r²SCAN": -1.51, "PBEsol": -1.3, "LDA": -1.24}, "e31_C_per_m2": {"r²SCAN+rVV10": -2.34, "r²SCAN": -3.09, "PBEsol": -2.31, "LDA": -1.58}, "e32_C_per_m2": {"r²SCAN+rVV10": -1.7, "r²SCAN": -1.91, "PBEsol": -1.66, "LDA": -1.44}, "e15_C_per_m2": {"r²SCAN+rVV10": -0.38, "r²SCAN": -0.53, "PBEsol": -0.38, "LDA": -0.21}, "e24_C_per_m2": {"r²SCAN+rVV10": 0.62, "r²SCAN": 0.58, "PBEsol": 0.67, "LDA": 0.74}, "d33f_pm_per_V": {"r²SCAN+rVV10": -0.1, "r²SCAN": -0.29, "PBEsol": 0.28, "LDA": 0.71}, "C11_C22_C33_GPa": {"r²SCAN+rVV10": [306, 378, 377], "r²SCAN": [257, 370, 371], "PBEsol": [292, 361, 362], "LDA": [345, 385, 382]}, "C23_C13_C12_GPa": {"r²SCAN+rVV10": [113, 81, 110], "r²SCAN": [107, 61, 89], "PBEsol": [111, 81, 107], "LDA": [122, 104, 131]}, "C44_C55_C66_GPa": {"r²SCAN+rVV10": [83, 62, 106], "r²SCAN": [81, 49, 99], "PBEsol": [77, 55, 99], "LDA": [82, 68, 109]}, "gap_eV": {"r²SCAN+rVV10": 3.91, "r²SCAN": 4.0, "PBEsol": 3.51, "LDA": 3.47, "HSE06": 5.03}, "lattice_constants_A": {"r²SCAN+rVV10": [5.287, 5.077, 5.107], "r²SCAN": [5.305, 5.09, 5.121], "PBEsol": [5.282, 5.076, 5.104], "LDA": [5.232, 5.035, 5.06]}, "what_explains_them_in_r²SCAN+rVV10": {"angles_deg": [91.4, 91.4, 91.3], "volume_per_cation_site_A3": 34.24, "density_g_per_cm3": 9.912, "by_element": {"Y": {"coordination": 6.3, "bond_A": 2.271, "bader_charge_e": 2.24, "mean_born_charge_e": 3.95, "shift_against_O_pm_per_MV_per_cm": 1.21, "shift_against_O_pm_per_percent_of_strain": -1.69}, "Hf": {"coordination": 6.6, "bond_A": 2.138, "bader_charge_e": 2.73, "mean_born_charge_e": 5.17, "shift_against_O_pm_per_MV_per_cm": 0.93, "shift_against_O_pm_per_percent_of_strain": -0.98}, "O": {"coordination": 3.3, "bond_A": 2.143, "bader_charge_e": -1.37, "mean_born_charge_e": -2.59}}, "mean_stress_in_the_plane_GPa": 6.6, "anions'_mean_polar_shift_A": 0.249, "vacancies'_and_guest_anions'_sites": [{"what": "anion vacancy", "bonded_sites": ["Hf", "Hf", "Y"], "nearest_dopant_A": 2.1}], "effective_polar_frequency_per_cm": 277, "ions'_part_of_the_permittivity_33": {"linear": 22.1, "between fields of ±1 MV/cm": 22.1}, "with_the_ions_clamped": {"e33_C_per_m2": 0.55, "C33_GPa": 426}, "ions'_part_of_e33_C_per_m2": {"linear": -1.93, "between strains of ±0.5%": -1.93}}}, "tetragonal (P4₂/nmc)": {"orientation": "It has its fourfold axis at about 55° to the film's normal.", "mean_static_permittivity": {"r²SCAN+rVV10": 27.3, "r²SCAN": 28.4, "PBEsol": 28.1, "LDA": 26.4}, "static_permittivity_normal_to_the_film": {"r²SCAN+rVV10": 23.9, "r²SCAN": 25.2, "PBEsol": 25.1, "LDA": 23.3}, "static_permittivity's_principal_values": {"r²SCAN+rVV10": [19.2, 28.0, 34.6], "r²SCAN": [19.5, 29.6, 36.2], "PBEsol": [20.6, 29.1, 34.6], "LDA": [20.0, 27.0, 32.3]}, "mean_optical_permittivity": {"r²SCAN+rVV10": 4.65, "r²SCAN": 4.62, "PBEsol": 5.04, "LDA": 5.07}, "gap_eV": {"r²SCAN+rVV10": 4.81, "r²SCAN": 4.84, "PBEsol": 4.28, "LDA": 4.27, "HSE06": 5.95}, "lattice_constants_A": {"r²SCAN+rVV10": [5.204, 5.105, 5.092], "r²SCAN": [5.223, 5.114, 5.106], "PBEsol": [5.195, 5.103, 5.09], "LDA": [5.142, 5.063, 5.047]}, "share_of_Hf_and_Zr_with_eight_bonds_of_those_that_vacancies_allow": {"r²SCAN+rVV10": 0.27, "r²SCAN": 0.23, "PBEsol": 0.23, "LDA": 0.27}, "what_explains_them_in_r²SCAN+rVV10": {"angles_deg": [91.3, 92.6, 92.0], "volume_per_cation_site_A3": 33.75, "density_g_per_cm3": 10.057, "by_element": {"Y": {"coordination": 7.5, "bond_A": 2.324, "bader_charge_e": 2.26, "mean_born_charge_e": 3.94, "shift_against_O_pm_per_MV_per_cm": 1.2}, "Hf": {"coordination": 6.5, "bond_A": 2.133, "bader_charge_e": 2.73, "mean_born_charge_e": 5.16, "shift_against_O_pm_per_MV_per_cm": 1.07}, "O": {"coordination": 3.4, "bond_A": 2.143, "bader_charge_e": -1.37, "mean_born_charge_e": -2.58}}, "mean_stress_in_the_plane_GPa": 2.3, "anions'_mean_tetragonal_shift_along_a_b_c_A": [0.27, 0.02, 0.05], "vacancies'_and_guest_anions'_sites": [{"what": "anion vacancy", "bonded_sites": ["Hf", "Hf", "Hf", "Hf"], "nearest_dopant_A": 4.1}], "effective_polar_frequency_per_cm": 257, "ions'_part_of_the_permittivity_33": {"linear": 26.1, "between fields of ±1 MV/cm": 26.4}}}, "monoclinic (P2₁/c)": {"orientation": "It has its long axis (when stress-free) at about 55° to the film's normal, its twofold axis at about 55° to the film's normal and the normal within its obtuse angle.", "mean_static_permittivity": {"r²SCAN+rVV10": 18.2, "r²SCAN": 18.5, "PBEsol": 19.1, "LDA": 18.3}, "static_permittivity_normal_to_the_film": {"r²SCAN+rVV10": 18.8, "r²SCAN": 19.1, "PBEsol": 19.6, "LDA": 18.7}, "static_permittivity's_principal_values": {"r²SCAN+rVV10": [15.6, 18.9, 20.1], "r²SCAN": [15.6, 19.4, 20.6], "PBEsol": [16.0, 20.1, 21.2], "LDA": [15.5, 19.1, 20.1]}, "mean_optical_permittivity": {"r²SCAN+rVV10": 4.65, "r²SCAN": 4.62, "PBEsol": 5.04, "LDA": 5.07}, "gap_eV": {"r²SCAN+rVV10": 4.0, "r²SCAN": 4.13, "PBEsol": 3.59, "LDA": 3.49, "HSE06": 5.12}, "lattice_constants_A": {"r²SCAN+rVV10": [5.115, 5.311, 4.957], "r²SCAN": [5.136, 5.321, 4.972], "PBEsol": [5.114, 5.313, 4.951], "LDA": [5.063, 5.273, 4.908]}, "what_explains_them_in_r²SCAN+rVV10": {"angles_deg": [90.4, 95.3, 90.6], "volume_per_cation_site_A3": 33.52, "density_g_per_cm3": 10.124, "by_element": {"Y": {"coordination": 6.2, "bond_A": 2.238, "bader_charge_e": 2.23, "mean_born_charge_e": 3.96, "shift_against_O_pm_per_MV_per_cm": 0.59}, "Hf": {"coordination": 6.6, "bond_A": 2.122, "bader_charge_e": 2.72, "mean_born_charge_e": 5.12, "shift_against_O_pm_per_MV_per_cm": 0.53}, "O": {"coordination": 3.4, "bond_A": 2.125, "bader_charge_e": -1.36, "mean_born_charge_e": -2.56}}, "mean_stress_in_the_plane_GPa": -2.5, "vacancies'_and_guest_anions'_sites": [{"what": "anion vacancy", "bonded_sites": ["Hf", "Hf", "Y"], "nearest_dopant_A": 2.1}], "effective_polar_frequency_per_cm": 335, "ions'_part_of_the_permittivity_33": {"linear": 14.3, "between fields of ±1 MV/cm": 14.4}}}}, "changes": {"from": "HfO2 with Y on 6.25% of the cation sites and compensating vacancies on 1.56% of the O sites, as a (111) film at 0% biaxial strain", "the polar phase's static permittivity normal to the film": {"r²SCAN+rVV10": 1.5, "r²SCAN": 1.7, "PBEsol": 1.7, "LDA": 1.7, "methods_agree_on_the_sign": "yes"}, "the polar phase's e33, in C/m²": {"r²SCAN+rVV10": -0.1, "r²SCAN": -0.36, "PBEsol": -0.1, "LDA": 0.1, "methods_agree_on_the_sign": "no"}, "the polar phase's d33 with its plane clamped, in pm/V": {"r²SCAN+rVV10": 1.66, "r²SCAN": 1.62, "PBEsol": 1.93, "LDA": 2.06, "methods_agree_on_the_sign": "yes"}, "the tetragonal phase's static permittivity normal to the film, with its fourfold axis at about 55° to the film's normal": {"r²SCAN+rVV10": -14.5, "r²SCAN": -16.0, "PBEsol": -15.6, "LDA": -9.3, "methods_agree_on_the_sign": "yes", "note": "In at least one method the other case's tetragonal cell is far from its pure phase."}}, "r²SCAN+rVV10_structure_of_the_polar_phase": {"cell_A": [[10.572, -0.117, -0.135], [-0.127, 10.153, -0.135], [-0.127, -0.117, 10.213]], "fractional_positions": {"Y": "0.9868 0.9932 0.9973; 0.7665 0.4886 0.7430", "Hf": "0.9847 0.9899 0.5020; 0.0181 0.7533 0.7463; 0.0188 0.7572 0.2474; 0.9839 0.4897 0.9999; 0.9843 0.4899 0.4972; 0.0156 0.2592 0.7499; 0.0157 0.2599 0.2484; 0.7666 0.9910 0.7448; 0.7688 0.9973 0.2555; 0.7385 0.7687 0.0182; 0.7363 0.7589 0.4993; 0.7666 0.4939 0.2504; 0.7350 0.2569 0.0018; 0.7347 0.2548 0.4981; 0.4830 0.9893 0.9979; 0.4822 0.9925 0.4973; 0.4937 0.7609 0.7382; 0.5134 0.7574 0.2480; 0.4861 0.4883 0.0046; 0.4879 0.4873 0.5052; 0.5153 0.2540 0.7489; 0.5159 0.2577 0.2478; 0.2606 0.9958 0.7512; 0.2667 0.9956 0.2488; 0.2352 0.7561 0.0007; 0.2331 0.7591 0.4985; 0.2701 0.4908 0.7532; 0.2691 0.4940 0.2538; 0.2332 0.2612 0.0048; 0.2336 0.2578 0.5013", "O": "0.8483 0.8488 0.8716; 0.8857 0.8550 0.6261; 0.8632 0.8593 0.3786; 0.8797 0.8538 0.1344; 0.9346 0.5971 0.8279; 0.8273 0.5956 0.5583; 0.9360 0.5914 0.3169; 0.8135 0.5912 0.0634; 0.8705 0.3462 0.8778; 0.8876 0.3541 0.6211; 0.8612 0.3587 0.3737; 0.8854 0.3632 0.1276; 0.9300 0.0901 0.8055; 0.8138 0.0856 0.5654; 0.9349 0.0953 0.3270; 0.8140 0.0992 0.0840; 0.6063 0.8569 0.8780; 0.6280 0.8889 0.6257; 0.6114 0.8909 0.3773; 0.6341 0.9005 0.1282; 0.5894 0.6429 0.6038; 0.6827 0.6600 0.3226; 0.5742 0.6571 0.0762; 0.6120 0.3892 0.8772; 0.6297 0.3799 0.6181; 0.6144 0.3954 0.3737; 0.6353 0.3923 0.1255; 0.6783 0.1476 0.8281; 0.5704 0.1518 0.5762; 0.6790 0.1585 0.3230; 0.5650 0.1592 0.0722; 0.3571 0.8591 0.8711; 0.3791 0.8640 0.6200; 0.3606 0.8589 0.3710; 0.3890 0.8586 0.1218; 0.4463 0.5939 0.8320; 0.3325 0.6041 0.5857; 0.4357 0.5976 0.3352; 0.3239 0.5951 0.0797; 0.3639 0.3580 0.8774; 0.3862 0.3594 0.6282; 0.3643 0.3603 0.3793; 0.3847 0.3587 0.1293; 0.4327 0.0886 0.8229; 0.3180 0.0962 0.5751; 0.4334 0.0950 0.3253; 0.3188 0.0913 0.0716; 0.1169 0.8841 0.8689; 0.1341 0.8946 0.6215; 0.1131 0.8932 0.3759; 0.1417 0.8871 0.1283; 0.1871 0.6530 0.8230; 0.0755 0.6561 0.5725; 0.1832 0.6567 0.3244; 0.0691 0.6595 0.0715; 0.1171 0.3944 0.8777; 0.1382 0.3956 0.6268; 0.1152 0.3931 0.3766; 0.1367 0.4024 0.1273; 0.1788 0.1568 0.8281; 0.0695 0.1598 0.5728; 0.1836 0.1590 0.3232; 0.0735 0.1713 0.0790"}}, "notes_on_the_results": {"doubts": ["In every method the tetragonal cell has distorted with the cell's own period, and only 23 to 27% of the Hf and Zr that could have eight bonds keep them. That can halve its permittivity."]}, "run_times": ["one phase's search with PET-MAD, and its r²SCAN+rVV10 relaxations in our DFT code, 3 runs (95 atoms): 756 to 1,658 s each on 4 vCPUs (AMD EPYC).", "one phase's search with PET-MAD, and its r²SCAN+rVV10 relaxations in our DFT code, 3 runs (95 atoms): 1,033 to 1,772 s each on 8 vCPUs (AMD EPYC).", "one phase's r²SCAN+rVV10 relaxations in our DFT code as a clamped film, with starts and steps from PET-MAD, 3 runs (95 atoms): 172 to 477 s each on 8 vCPUs (Intel Xeon).", "r²SCAN+rVV10 relaxations and responses to fields and strains, for 3 phases, in our DFT code (95 atoms): 10,911 s on 16 vCPUs (Intel Xeon).", "the phases relaxed again in r²SCAN, in our DFT code, with steps from PET-MAD (95 atoms): 237 s on 8 vCPUs (Intel Xeon).", "r²SCAN relaxations and responses to fields and strains, for 3 phases, in our DFT code (95 atoms): 3,907 s on 16 vCPUs (Intel Xeon Platinum 8488C).", "the phases relaxed again in PBEsol, in our DFT code, with steps from PET-MAD (95 atoms): 177 s on 8 vCPUs (Intel Xeon).", "PBEsol relaxations and responses to fields and strains, for 3 phases, in our DFT code (95 atoms): 2,995 s on 16 vCPUs (Intel Xeon).", "the phases relaxed again in LDA, in our DFT code, with steps from PET-MAD (95 atoms): 506 s on 8 vCPUs (Intel Xeon).", "LDA relaxations and responses to fields and strains, for 3 phases, in our DFT code (95 atoms): 1,596 s on 16 vCPUs (AMD EPYC).", "HSE06 single points in our DFT code, with a search for lower electronic states (95 atoms): 31 s on one H100."]}